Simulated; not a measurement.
{"formula": "TiS3", "space_group": "P2_1/m", "property": "relaxed structure and ground state", "method": {"name": "vdW-DF2", "program": "VASP 6.6.1", "in_general": "The crystal is relaxed with density functional theory in VASP, a plane-wave PAW code, using vdW-DF2, a nonlocal van der Waals functional, with spin. DFT starts from a learned potential's guess (PET-MAD or PET-OMat) where that lies near the starting structure, and from the starting structure too where the guess goes far. A few collinear magnetic orders are tried wherever a moment survives, and the relaxation keeps the starting symmetry unless such an order lowers it. All this is at 0 K, for perfectly ordered crystals, without zero-point energy, spin–orbit coupling or a Hubbard U. VASP gives the energies, forces and stresses, and our own optimiser moves the atoms and the cell, with the stress corrected for the finite cutoff."}, "structure": {"cell": {"a": 5.213, "b": 3.507, "c": 9.15, "beta": 96.6}, "sites": [["Ti", "2e", 0.2208, 0.25, 0.35], ["S", "2e", 0.0147, 0.25, 0.8178], ["S", "2e", 0.6166, 0.25, 0.8212], ["S", "2e", 0.7397, 0.25, 0.4524]], "relaxed_in": "vdW-DF2", "starting_structure": "a measured one from the Crystallography Open Database", "before_relaxation": {"space_group": "P2_1/m", "cell": {"a": 4.948, "b": 3.379, "c": 8.748, "beta": 97.62}, "sites": [["Ti", "2e", 0.2128, 0.25, 0.349], ["S", "2e", 0.0386, 0.25, 0.8236], ["S", "2e", 0.6117, 0.25, 0.827], ["S", "2e", 0.7399, 0.25, 0.4486]]}}, "values": {"volume_Å3_per_atom": 20.77, "density_g_per_cm3": 2.88, "formation_energy_eV_per_atom": -1.037, "band_gap_eV": 0.41, "least_direct_gap_eV": 0.43, "magnetic_order": "none"}, "measured": ["Measured at 293 K: a = 4.948 Å, b = 3.379 Å, c = 8.748 Å and β = 97.62° (Lipatov et al., Nanoscale, 2015; COD 1520546). The relaxed volume is 14.6% larger. In the measured cell, the relaxed fractional coordinates put every atom within 0.13 Å of its measured place."], "notes_on_the_results": {"notes": ["Relaxed TiS₃: space group P2_1/m, 8 atoms in the primitive cell, 20.77 Å³ per atom, 2.88 g/cm³", "Neighbours: Ti has 8 S at 2.51 to 2.78 Å. S1 has 1 S at 2.08 Å and 2 Ti at 2.55 Å. S2 has 1 S at 2.08 Å and 2 Ti at 2.56 Å. S3 has 4 Ti (2 at 2.51, 1 at 2.76 and 1 at 2.78 Å). The shortest Ti–Ti distance is 3.51 Å.", "The strongest bonds, judged by their lengths, form layers, and the shortest contact between those is S–S at 3.79 Å.", "DFT ends in this structure both from the starting structure and from a learned potential's guess.", "Formation energy: −1.037 eV per atom, from hcp Ti (space group P6_3/mmc) and orthorhombic S₈ (space group Fddd).", "Magnetism: no moments survive from a start with parallel spins.", "Band gap (vdW-DF2): 0.41 eV, indirect, from Γ to the zone-boundary point k = (0, 0, 0.5). The least direct gap is 0.43 eV, at the zone-boundary point k = (0, 0, 0.5). Here k is in the reciprocal axes of the conventional cell."]}, "run_times": {"this_calculation": ["VASP, vdW-DF2 single point, 4 runs (8 atoms): from 31 s (36 k-points, spin-polarised, light settings) to 1.7 min (144 k-points) on 16 vCPUs, summing to 5.0 min.", "The learned potential PET-OMat, finite-difference Hessian to precondition DFT's relaxation, 3 runs (8 atoms): 10 to 13 s each on 4 vCPUs (AMD EPYC), summing to 36 s.", "VASP, vdW-DF2 relaxation, 3 runs (8 atoms): from 2.1 min (36 k-points, 6 steps) to 4.2 min (126 k-points, 3 steps) on 16 vCPUs (AMD EPYC), summing to 10 min.", "VASP, vdW-DF2 single point with band energies (8 atoms, 126 k-points, bands at 201 k-points): 2.3 min on 16 vCPUs (AMD EPYC).", "Together these used 4.7 vCPU-hours."]}}